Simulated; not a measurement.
{"formula": "Zr2MnCoIr2Al2", "space_group": "P-4m2", "property": "orbital make-up of the electronic states", "method": {"name": "r²SCAN, with Löwdin's projections of the states", "program": "our DFT code", "known_error": "In our tests on 61 crystals, our DFT code and VASP agreed within 0.05 eV on a centre and 1 point on a share nine times in ten, but another choice of orbitals often changes a share by 10 to 60% of itself, and typically moves a centre by 0.1 eV, or by 0.3 for an early metal's d and 0.7 for a metal's p."}, "notes": ["Our DFT code projects the states on free atoms' orbitals, made orthogonal by Löwdin's method, and our own script averages over energy, so counts and shares are approximate.", "A shell's centre is the mean energy of the middle 80% of its filled states, over all its element's atoms, and its marks are the means around their 10% and 90% points. Its count includes its share of the bonds, so a formally empty shell has one too.", "Energies are from the Fermi level, and states are counted down to −12 eV, or −17 for Zr 4d and Al 3p. A shell may have gaps between its marks, so its centre is a mean and needn't be a level. Weight in a distant band can pull a mark far out, and the centre too.", "Densities of states are of both spins, and are converged to about 5%, except beside narrow peaks and in dips. Those at the Fermi level are averaged over about 0.1 eV, so beside a steep edge they take in its tail.", "The rest of the states lies in shells that aren't named, such as most elements' outer s, or in no orbital, as between the atoms. Most metals' empty p shells aren't projected on, so their neighbours' counts and shares take in part of that weight.", "These states are calculated without spin–orbit coupling, which would split Ir 5d.", "The remaining notes are on the crystal's structure and ground state.", "r²SCAN puts the magnetic metals Cr, Fe and Co too low in energy beside many of their compounds, so one that has been made can seem unstable, most of all where that element is among its competing phases.", "r²SCAN can give a metal moments that are too large, or that the real one lacks, and can choose the wrong order."], "structure": {"cell": {"a": 4.431, "c": 6.362}, "sites": [["Zr", "2g", 0, 0.5, 0.256], ["Mn", "1a", 0, 0, 0], ["Co", "1c", 0.5, 0.5, 0.5], ["Ir", "1b", 0.5, 0.5, 0], ["Ir", "1d", 0, 0, 0.5], ["Al", "2g", 0, 0.5, 0.7403]], "relaxed_in": "r²SCAN", "starting_structure": "a calculated one from the Open Quantum Materials Database"}, "values": {"filled_shells": {"Zr 4d": {"electrons_per_atom": 3.2, "centre_eV": -3.01, "lower_mark_eV": -5.7, "upper_mark_eV": -0.8}, "Mn 3d": {"electrons_per_atom": 5.6, "centre_eV": -3.34, "lower_mark_eV": -4.8, "upper_mark_eV": -1.2}, "Co 3d": {"electrons_per_atom": 7.8, "centre_eV": -2.21, "lower_mark_eV": -4.0, "upper_mark_eV": -1.0}, "Ir 5d": {"electrons_per_atom": 8.0, "centre_eV": -3.33, "lower_mark_eV": -5.0, "upper_mark_eV": -1.7}, "Al 3p": {"electrons_per_atom": 2.5, "centre_eV": -3.51, "lower_mark_eV": -5.9, "upper_mark_eV": -0.8}}, "states_at_the_fermi_level_per_eV_per_atom": 0.26, "mean_states_per_eV_per_atom_in_ranges_from_the_fermi_level": {"−1.5 to 0 eV": 0.64, "−0.3 to 0 eV": 0.3, "0 to 0.3 eV": 0.31, "0 to 1.5 eV": 0.47}, "shares_at_the_fermi_level_percent": {"Zr 4d": 25, "Ir 5d": 19, "Mn 3d": 19, "Al 3p": 17, "Co 3d": 9, "the rest": 12}, "states_at_the_fermi_level_per_eV_per_atom_of_its_element": {"Zr 4d": 0.26, "Mn 3d": 0.4, "Co 3d": 0.18, "Ir 5d": 0.2, "Al 3p": 0.18}}, "ground_state": {"method": "r²SCAN", "program": "our DFT code", "energy_above_hull_meV_per_atom": 57, "magnetic_order": "ferrimagnetic"}, "notes_on_the_results": {"notes": ["Within 1.5 eV of the Fermi level the density of states, per eV and atom and averaged over about 0.1 eV, is highest (1.22) at the lower end of that range. Within 1.5 eV of the Fermi level it is lowest (0.26) at +0.05 eV."]}, "run_times": {"this_property": ["Our DFT code, r²SCAN single point with density of states (8 atoms, 384 k-points, 2,475-point k-mesh for the density of states, spin-polarised): 72 s on 16 vCPUs (AMD EPYC)."]}}